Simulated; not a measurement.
{"formula": "CdAt", "space_group": "P-3m1", "property": "one free layer's structure and bands, and the energy to peel it off the crystal", "method": {"name": "r²SCAN+rVV10, with HSE06 for the gap that is marked so", "program": "dft", "known_error": "In our tests its exfoliation energies lay within the wide scatter of measurements for three crystals and 35% under the one measurement for a fourth, the gaps of 11 monolayers were on average a fifth narrower than tunnelling spectra give on a substrate (which itself narrows them), and the ionisation energies of three dichalcogenides were within 0.15 eV of the usual values on a substrate, so that with the narrow gaps their affinities came out 0.4 to 0.6 eV too large, while wide-gap BN's ionisation energy was 1.5 eV too small. Those tests were all without HSE06."}, "notes": ["The layer's other figures leave out spin–orbit coupling.", "The layer was relaxed with about 14 Å of vacuum between its images, keeping its symmetry, and wasn't tested for distortions or unstable vibrations. Its cell is converged to about 0.3% by its stress, with any steps made between relaxations in fixed cells.", "The space group and the ground state are the bulk crystal's, as are the sizes of the errors in the later notes, though their warnings about the method hold for the layer too.", "The remaining notes are on the crystal's structure and ground state.", "Nearly all the compounds of At from which the hull is built are copies of like elements' compounds, so a missing competing phase is likelier than usual.", "Spin–orbit coupling, left out unless a result names it, is strong in At. In our r²SCAN tests it raised four astatides' formation energies by 0.2 eV per At atom, lowered KAtF₄'s by as much, and narrowed the astatides' gaps by up to 0.9 eV.", "The ground state's two gaps alone don't show whether spin–orbit coupling has inverted the bands.", "The gap in r²SCAN+rVV10 is typically 20 to 30% too narrow, by our tests.", "With spin–orbit coupling a gap in r²SCAN+rVV10 is usually too narrow, unless the bands are inverted, so it needn't be nearer the real one than the gap without."], "caution": "Some of these results are doubtful; see the notes after them.", "values": {"exfoliation_energy_meV_per_Å2": 13.2, "exfoliation_energy_meV_per_atom": 55, "exfoliation_energy_from_a_better_stacking_meV_per_Å2": 13.6, "layer_band_gap_eV": 2.13, "layer_gap_is_direct": false, "layer_least_direct_gap_eV": 2.36, "layer_valence_top_at": "a point 0.5 of the way from Γ to K", "layer_conduction_bottom_at": "Γ", "layer_band_gap_hse06_eV": 2.4, "layer_band_gap_with_spin_orbit_eV": 1.72, "layer_ionisation_energy_eV": 5.72, "layer_electron_affinity_eV": 3.59, "layer_magnetic_order": "none", "layer_thickness_between_outermost_nuclei_Å": 6.08, "layer_strain_when_freed_percent": 0.0, "layer_spacing_in_the_crystal_Å": 9.57, "shortest_contact_between_layers_Å": 4.31}, "structure": {"free_layer": {"layer_group_in_its_standard_setting": "p-3m1", "cell": {"a": 4.373, "b": 4.373, "gamma": 120.0}, "columns": ["element", "x", "y", "height_Å"], "atoms": [["Cd", 0.0, 0.0, -1.33], ["Cd", 0.0, 0.0, 1.33], ["At", 0.6667, 0.3333, -3.038], ["At", 0.3333, 0.6667, 3.038]], "relaxed_in": "r²SCAN+rVV10"}, "bulk_crystal": {"cell": {"a": 4.373, "c": 9.568}, "sites": [["Cd", "2c", 0, 0, 0.139], ["At", "2d", "1/3", "2/3", 0.3176]], "relaxed_in": "r²SCAN+rVV10", "starting_structure": "a guess, made by putting other elements into another crystal's structure, with its cell estimated from like compounds, by learned potentials and a fit to DFT's volumes"}}, "ground_state": {"method": "r²SCAN+rVV10", "program": "dft", "energy_above_hull_meV_per_atom": 56, "magnetic_order": "none"}, "notes_on_the_results": {"notes": ["By an estimate from runs of rigid layers, the crystal would gain 0.3 meV/Å² by sliding its layers to another stacking.", "Where the edges lie is less sure than the gap, since other valleys may come close.", "In HSE06, by the DFT code, at the same positions and without spin–orbit coupling, the layer's gap is 2.40 eV, indirect by 0.24 eV. The crystal's gap in HSE06 is 1.49 eV.", "In the DFT code's r²SCAN+rVV10, the layer's gap is 1.72 eV with spin–orbit coupling and 2.13 eV without.", "The shortest contact between the crystal's layers is At–At, which may be partly a chemical bond, unlike those in the van der Waals crystals of our tests.", "The remaining notes are on the crystal's structure and ground state.", "The crystal's relaxation began in space group C2/m with 4 atoms in the primitive cell, and ended within 0.03 Å of the higher symmetry of space group P-3m1."]}, "run_times": {"this_property": ["r²SCAN+rVV10 single point, 7 runs (4 atoms): from 8 s to 27 s (both of those: 108 k-points) on 4 vCPUs (Intel Xeon), summing to 94 s.", "r²SCAN+rVV10 relaxation in a fixed cell, 2 runs (4 atoms, 36 k-points, cell with vacuum): 15 s (2 steps) and 20 s (3 steps) on 4 vCPUs (Intel Xeon).", "r²SCAN+rVV10 single point with band energies, 6 runs (4 atoms, 36 k-points, cell with vacuum): from 14 s to 29 s (both of those: bands at 25 k-points) on 4 vCPUs (Intel Xeon), summing to 2.1 min.", "HSE06 single point with band energies, 2 runs (4 atoms): 31 s (36 k-points, bands at 2 k-points, cell with vacuum) and 35 s (108 k-points, bands at 1 k-point) on 16 vCPUs (Intel Xeon).", "r²SCAN+rVV10+SOC single point with band energies (4 atoms, 25 k-points, bands at 10 k-points, cell with vacuum): 76 s on 4 vCPUs (Intel Xeon).", "r²SCAN+rVV10+SOC single point with band energies (4 atoms, 25 k-points, with a search for the band edges over many further k-points, cell with vacuum): 1.7 min on 16 vCPUs (Intel Xeon).", "Together these used 67 vCPU-minutes."]}}